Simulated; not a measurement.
{"formula": "CuScTiS4", "space_group": "Imma", "property": "Seebeck coefficient against doping and temperature", "of": {"carriers": "holes"}, "method": {"name": "Boltzmann equation at a constant relaxation time, on HSE06's bands with spin–orbit coupling, as our own script fitted them to its levels and r²SCAN's", "program": "The DFT code and BoltzTraP2 26.3.1", "known_error": "In our tests on five undoped semimetals at 300 K, it had the wrong sign in two, and missed the measured coefficients by 8 to 79 μV/K, while it gave another, Fe₂VAl, a false gap of about 1 eV. In later tests with the DFT code on ScAs and WSi₂, whose bands overlap by over 1 eV, it had the right signs, and missed their small coefficients by up to 7 μV/K. In our tests on 16 doped crystals with gaps under 1 eV in r²SCAN, it missed 66 measured coefficients by 20 μV/K in the median, and nine in ten by under 70."}, "notes": ["BoltzTraP2 interpolated the bands from 180 k-points that symmetry leaves distinct, and misses further points near the edges by about 3 meV.", "The undoped values hang on the gap, and the coefficient above all on the assumption that electrons and holes have the same relaxation time. At 300 K they hold only for a perfect crystal, since a real one's defects can outnumber so few carriers.", "Each mass is that of one parabolic band with as many holes and the same conductivity or Seebeck coefficient. Those are of the holes alone, and count the undoped crystal's own among them.", "The values without an axis are for grains of all orientations side by side.", "While one sign of carrier conducts, the coefficient depends on how the relaxation time changes with energy, and not on its length. The second set of values has scattering in proportion to the density of states, which in doped crystals missed measurements by more, nearly always falling short, and sometimes had the wrong sign.", "Doping only moves the Fermi level in the static crystal's bands, which is crude at 10²¹ per cm³. Phonon drag and polarons are left out, and whether the crystal can be so doped or so heated isn't calculated.", "The remaining notes are on the crystal's structure and ground state.", "r²SCAN puts Cu's and Ag's filled d levels too high, so such a compound's gap is typically 0.6 to 1.1 eV too narrow, and can close."], "caution": "Some of these results are doubtful; see the notes after them.", "values": {"net_doping_per_cm3": [1e+18, 1e+19, 1e+20, 1e+21], "seebeck_coefficient_microvolt_per_K": {"300 K": [383, 187, 69, 41], "600 K": [255, 296, 158, 78], "900 K": [91, 237, 227, 110]}, "seebeck_coefficient_with_scattering_by_density_of_states_microvolt_per_K": {"300 K": [357, 161, -39, 19], "600 K": [176, 214, 35, 31], "900 K": [39, 136, 94, 38]}, "seebeck_coefficient_by_axis_microvolt_per_K": {"a": {"300 K": [390, 189, 44, 39], "600 K": [276, 275, 127, 74], "900 K": [69, 211, 197, 104]}, "b": {"300 K": [358, 174, 100, 43], "600 K": [167, 321, 195, 81], "900 K": [36, 218, 256, 113]}, "c": {"300 K": [388, 194, 90, 40], "600 K": [299, 317, 180, 80], "900 K": [200, 304, 246, 112]}}, "conductivity_over_relaxation_time_1e18_per_ohm_m_s": {"300 K": [0.12, 1.2, 6.6, 42], "600 K": [0.16, 0.82, 6.0, 41], "900 K": [0.73, 0.96, 5.3, 39]}, "conductivity_over_relaxation_time_by_axis_1e18_per_ohm_m_s": {"a": {"300 K": [0.21, 2.1, 10, 44], "600 K": [0.25, 1.3, 8.5, 43], "900 K": [1.0, 1.3, 6.9, 42]}, "b": {"300 K": [0.076, 0.65, 4.5, 41], "600 K": [0.12, 0.52, 4.4, 39], "900 K": [0.63, 0.76, 4.2, 37]}, "c": {"300 K": [0.084, 0.82, 5.3, 41], "600 K": [0.12, 0.63, 5.1, 40], "900 K": [0.53, 0.77, 4.7, 39]}}, "undoped_seebeck_coefficient_microvolt_per_K": {"300 K": 169, "600 K": 93, "900 K": 67}, "undoped_seebeck_coefficient_with_scattering_by_density_of_states_microvolt_per_K": {"300 K": 5, "600 K": 37, "900 K": 24}, "undoped_seebeck_coefficient_by_axis_microvolt_per_K": {"a": {"300 K": 276, "600 K": 137, "900 K": 45}, "b": {"300 K": -27, "600 K": -34, "900 K": 11}, "c": {"300 K": 153, "600 K": 150, "900 K": 180}}, "undoped_conductivity_over_relaxation_time_1e18_per_ohm_m_s": {"300 K": 0.0022, "600 K": 0.14, "900 K": 0.72}, "undoped_conductivity_over_relaxation_time_by_axis_1e18_per_ohm_m_s": {"a": {"300 K": 0.0033, "600 K": 0.2, "900 K": 1.0}, "b": {"300 K": 0.0017, "600 K": 0.11, "900 K": 0.63}, "c": {"300 K": 0.0015, "600 K": 0.097, "900 K": 0.52}}, "undoped_carriers_of_each_sign_per_cm3": {"300 K": 1.1e+16, "600 K": 9.4e+17, "900 K": 6.7e+18}, "fermi_level_below_the_valence_band_top_eV": {"300 K": [-0.06, 0.01, 0.13, 0.35], "600 K": [-0.16, -0.05, 0.09, 0.34], "900 K": [-0.18, -0.13, 0.04, 0.32]}, "conductivity_mass_in_electron_masses": {"300 K": [0.23, 0.24, 0.42, 0.68], "600 K": [0.34, 0.35, 0.47, 0.69], "900 K": [0.46, 0.47, 0.54, 0.72]}, "seebeck_mass_in_electron_masses": {"300 K": [0.42, 0.4, 0.51, 1.4], "600 K": [0.51, 0.52, 0.71, 1.4], "900 K": [0.74, 0.75, 0.89, 1.3]}, "highest_power_factor_over_relaxation_time_1e10_W_per_m_K2_s": {"300 K": 8.2, "600 K": 26, "900 K": 47}, "doping_at_that_power_factor_per_cm3": {"300 K": 4e+20, "600 K": 7e+20, "900 K": 9e+20}, "seebeck_coefficient_at_that_power_factor_microvolt_per_K": {"300 K": 66, "600 K": 96, "900 K": 117}, "with_a_coefficient_of_at_least_100_microvolt_per_K": {"highest_power_factor_over_relaxation_time_1e10_W_per_m_K2_s": {"300 K": 4.1, "600 K": 26}, "doping_at_that_power_factor_per_cm3": {"300 K": 1e+19, "600 K": 6e+20}, "seebeck_coefficient_at_that_power_factor_microvolt_per_K": {"300 K": 172, "600 K": 101}}, "gap_of_these_bands_eV": 0.34}, "structure": {"cell": {"a": 7.133, "b": 7.26, "c": 10.209}, "sites": [["Cu", "4e", 0, 0.25, 0.6242], ["Sc", "4a", 0, 0, 0], ["Ti", "4c", 0.25, 0.25, 0.25], ["S", "8h", 0, 0.015, 0.2517], ["S", "8i", 0.2489, 0.25, 0.0122]], "relaxed_in": "r²SCAN", "starting_structure": "a calculated one from the Alexandria database"}, "ground_state": {"method": "r²SCAN", "program": "dft", "energy_above_hull_meV_per_atom": 0, "magnetic_order": "none"}, "notes_on_the_results": {"notes": ["The bands are r²SCAN's, corrected by a fit to HSE06's own levels at 60 k-points. Near the edges the fit misses a point that is left out of it by about 21 meV, on average.", "The bands have a gap of 0.34 eV, against an overlap of 0.07 eV in r²SCAN with spin–orbit coupling. HSE06 was made self-consistent on a thin k-mesh, which can widen a narrow gap by about 0.05 eV.", "Within 0.3 eV of their top, the valence bands have maxima at Γ (one valley). Near the valence band's top the fit misses one of HSE06's own levels by 36 meV, so a valley there may be only the fit's, and the holes' masses and coefficients may be well off.", "If the real crystal has a gap, even HSE06 may leave it too narrow or closed, since the structure was relaxed without one, which can move the bonds that set it.", "The undoped crystal's own electrons and holes change the coefficient by 10 μV/K or more up to 10¹⁸ per cm³ at 600 K and up to 10¹⁹ at 900 K, and the second set's often at heavier doping and lower temperature too. Those values hang on the gap, and on giving electrons and holes the same relaxation time.", "The highest power factor is sought among the dopings of 10¹⁷ to 10²¹ per cm³ that give the coefficient the carriers' own sign, and leave the Fermi level within 0.5 eV of the gap. At 300 and 600 K its coefficient is under 100 μV/K in size, so the carriers' own conduction of heat would leave a poor thermoelectric."]}, "run_times": {"this_property": ["r²SCAN+SOC single point with band energies, 7 runs (14 atoms, 192 k-points): from 14 s (bands at 4 k-points) to 83 s (bands at 30 k-points) on 16 vCPUs, summing to 4.5 min.", "Gaussian-process model of a hybrid's correction to the bands, 5 runs: 2 to 3 s each on 4 vCPUs (AMD EPYC), summing to 11 s.", "HSE06+SOC single point with band energies, 4 runs (14 atoms, 16 k-points, light settings): from 90 s to 4.3 min (both of those: bands at 12 k-points) on 16 vCPUs, summing to 9.6 min.", "BoltzTraP2, band interpolation and Boltzmann transport (14 atoms, 8 bands, 180 irreducible k-points): 11 s on 4 vCPUs (AMD EPYC).", "BoltzTraP2, band interpolation and search for valleys (14 atoms, 8 bands, 180 irreducible k-points): 9 s on 4 vCPUs (AMD EPYC).", "Together these used 3.8 vCPU-hours."]}}